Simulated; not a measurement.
{"formula": "ZrO2", "space_group": "P4_2/nmc", "property": "a dopant's or impurity's charge states, levels and formation energy", "of": {"defect": "Sr on Zr's site"}, "series": ["Guests on Zr's site in ZrO2 (P4_2/nmc)", "Sr on Zr's site in different crystals"], "results": {"r²SCAN": {"method": {"name": "r²SCAN supercell at one k-point, searched from several starting structures in PBEsol, corrected for its size, and set against HSE06's band edges, with the energies of the states that are stable or nearly so from a larger supercell of 144 atoms", "program": "VASP 6.6.1 for the supercells and the alignment of the band edges, and our DFT code for the host's permittivities, gap in HSE06 and competing phases, with our own scripts for the search, the relaxations and the size correction", "known_error": "As it's run here, against 16 measured levels of s and p elements on a site (12 in Si or Ge), this method was 0.09 eV off on average, or 7% of the gap (34% at worst), where guessing mid-gap is 31% off. That passed our mark. It gave no value for 2 more. The tests of the method as it's run here weren't blind: the calculation, and our rules for which values count, were refined after results on those cases had been seen, though nothing was fitted to them. Formation energies were checked only for 8 interstitial 3d metals in Si, and were 0.43 eV (16%) from measured ones on average, and mostly too low.", "formation_energies": "They are VASP's, all lowered by 0.05 eV, which is our DFT code's difference from it on single points at a charge of −2, each with its own elements. That is because VASP's PAW files here are lighter."}, "values": {"host_band_gap_in_HSE06_eV": 5.71, "stable_charges": [0, -2], "further_charges_may_be_stable": true, "transition_levels": [{"charges": "0/-2", "above_valence_band_eV": 1.47, "below_conduction_band_eV": 4.24}], "formation_energy_with_fermi_level_at_valence_band_top_eV": {"0": 3.61, "-2": 6.54}, "formation_energy_with_fermi_level_in_mid_gap_eV": 0.83, "growth_for_these_energies": {"favours_the_defect": "most", "chemical_potentials_from_elements_at_0_K_eV": {"Sr": -5.68, "Zr": -8.96}, "in_equilibrium_with": ["O₂ gas at 1000 K and 1 bar", "solid SrZrO₃ from the Materials Project"]}}, "bader_charges": {"method": "Bader's partition of r²SCAN's density in our DFT code, on VASP's structures and spins, in units of e. They are usually much smaller than formal charges.", "by_the_cell's_charge": {"0": {"guest": 1.59, "atom_that_it_replaces": 2.7, "nearest_neighbours": [{"element": "O", "count": 8, "mean_charge": -1.29, "in_the_perfect_crystal": -1.35}]}, "−2": {"guest": 1.57, "atom_that_it_replaces": 2.7, "nearest_neighbours": [{"element": "O", "count": 8, "mean_charge": -1.37, "in_the_perfect_crystal": -1.35}]}}}, "second_code": {"method": "Our DFT code repeated the stable states in r²SCAN as single points on VASP's structures and spins, with its own PAW files and its own energies of the elements. It then searched each for a lower electronic state, with the spin free and the atoms held. The structures, the band edges, any change in a larger supercell and any hydrogen-like estimate are taken from the first calculation, so those aren't checked.", "levels_above_valence_band": {"(0/−2)": {"VASP_eV": 1.47, "dft_eV": 1.48, "difference_as_percent_of_the_gap": 0.3}}, "formation_energy_from_the_elements_in_mid_gap": {"VASP_eV": 4.16, "dft_eV": 4.11, "difference_as_percent": -1.2}, "search_by_charge": {"0": "It found no state more than 0.05 eV lower.", "−2": "It found no state more than 0.05 eV lower."}}}, "HSE06": {"method": {"name": "HSE06 supercell at one k-point, with the atoms relaxed from where r²SCAN left them after a search in PBEsol, and corrected for its size, with r²SCAN's changes of energy in a larger supercell of 144 atoms", "program": "Our DFT code, after the semilocal runs in VASP 6.6.1, with our own scripts for the search, the relaxations and the size correction", "known_error": "As it's run here, against 18 measured levels of s and p elements on a site (13 in Si or Ge), this method was 0.08 eV off on average, or 9% of the gap (36% at worst), and mostly too high, where guessing mid-gap is 32% off. That passed our mark. The tests of the method as it's run here weren't blind: the calculation, and our rules for which values count, were refined after results on those cases had been seen, though nothing was fitted to them."}, "values": {"host_band_gap_eV": 5.71, "stable_charges": [0, -2], "further_charges_may_be_stable": true, "transition_levels": [{"charges": "0/-2", "above_valence_band_eV": 1.61, "below_conduction_band_eV": 4.1}]}}, "DD-RSH-CAM": {"method": {"name": "DD-RSH-CAM supercell at one k-point, with the atoms relaxed from where r²SCAN left them after a search in PBEsol, and corrected for its size, with r²SCAN's changes of energy in a larger supercell of 144 atoms", "program": "Our DFT code, after the semilocal runs in VASP 6.6.1, with our own scripts for the search, the relaxations and the size correction", "known_error": "As it's run here, against 16 measured levels of s and p elements on a site (13 in Si or Ge), this method was 0.10 eV off on average, or 10% of the gap (42% at worst), and mostly too high, where guessing mid-gap is 31% off. That passed our mark. It gave no value for 2 more. The tests of the method as it's run here weren't blind: the calculation, and our rules for which values count, were refined after results on those cases had been seen, though nothing was fitted to them."}, "values": {"host_band_gap_eV": 6.64, "stable_charges": [0, -2], "further_charges_may_be_stable": true, "transition_levels": [{"charges": "0/-2", "above_valence_band_eV": 2.26, "below_conduction_band_eV": 4.37}]}}}, "formation_energy_from_the_elements_in_mid_gap": {"about": "The guest comes from its element at 0 K, and any atom that it replaces returns to its own, so no compound limits their chemical potentials. The Fermi level is in the middle of HSE06's gap, and each method has its own lowest charge there. The elements have r²SCAN's structures and magnetic orders in each method, but for weak moments and moves worth under 0.05 eV, and any change that r²SCAN found in a larger supercell is added in each. Unless it's noted otherwise, the r²SCAN and rev-vdW-DF2 values are VASP's, shifted by our DFT code's difference from it on single points in r²SCAN. The HSE06 value comes from the same code and supercells as its levels, with no dispersion forces. The rev-vdW-DF2 value comes from single points in VASP on r²SCAN's structures and spins, at each charge within 0.5 eV of the lowest in r²SCAN. HSE06's and rev-vdW-DF2's formation energies haven't been checked against measurements. HSE06's value rests on elemental Zr, and a hybrid is poorly suited to a metal with partly filled d bands.", "r²SCAN": {"program": "VASP, shifted towards our DFT code", "charge": -2, "energy_eV": 4.11}, "HSE06": {"program": "our DFT code", "charge": -2, "energy_eV": 4.15, "by_charge_with_fermi_level_at_valence_band_top_eV": {"0": 6.64, "−2": 9.86}}, "rev-vdW-DF2": {"program": "VASP, shifted towards our DFT code", "charge": -2, "energy_eV": 3.62}, "agreement": {"on_the_sign": "they agree", "spread_eV": 0.53, "spread_as_percent_of_the_mean_size": 13}}, "explaining_quantities": {"about": "These are for the first supercell, and the charges that came out stable, except those whose energy is only an estimate. Each functional relaxes from the last one's structure, and stops once it's predicted to gain under 8 meV more (16 in r²SCAN, after its first step), so distances may be a few hundredths of an Å off its own minimum, or still the last one's. One k-point can split bonds that should be equal, by as much as 6% for a soft centre in a narrow gap, and so a splitting of that size doesn't show a real distortion. A guest's move off its site may be false too. Orbitals are Kohn–Sham ones at the supercell's one k-point, which misses the band edges, and count from that functional's own valence-band top with no correction for the cell's charge, so they aren't transition levels. The nearest atoms needn't all be bonded.", "host_band_edges_on_r²SCAN's_structure_with_the_mean_potentials_aligned": {"r²SCAN": {"valence_band_top_eV": 0.0, "conduction_band_bottom_eV": 4.59}, "HSE06": {"valence_band_top_eV": -0.72, "conduction_band_bottom_eV": 4.99}}, "host_static_permittivity_in_r²SCAN_principal_values": [18.0, 76.2, 76.2], "r²SCAN": {"moments_and_shares": "within VASP's atomic spheres", "nearest_atoms_of_the_replaced_atom_Å": {"O": [2.08, 2.08, 2.08, 2.08, 2.39, 2.39, 2.39, 2.39]}, "by_charge": {"0": {"no_atom_moved_in_this_functional": true, "nearest_atoms_Å": {"O": [2.34, 2.37, 2.38, 2.47, 2.49, 2.51, 2.57]}, "guest_off_its_site_Å": 0.07, "largest_move_of_a_host_atom_Å": 1.11, "the_cell's_moment_μB": 0, "highest_filled_orbital": {"eV": 0.02, "percent_on_the_guest": 1}, "lowest_empty_orbital": {"eV": 4.2, "percent_on_the_guest": 1}}, "-2": {"no_atom_moved_in_this_functional": true, "nearest_atoms_Å": {"O": [2.5, 2.5, 2.5, 2.5]}, "guest_off_its_site_Å": 0.01, "largest_move_of_a_host_atom_Å": 0.29, "the_cell's_moment_μB": 0, "highest_filled_orbital": {"eV": -0.03, "percent_on_the_guest": 1}, "lowest_empty_orbital": {"eV": 4.75, "percent_on_the_guest": 0}}}}, "HSE06": {"moments_and_shares": "Hirshfeld's and Voronoi's, in our DFT code", "nearest_atoms_of_the_replaced_atom_Å": {"O": [2.07, 2.07, 2.07, 2.07, 2.4, 2.4, 2.4, 2.4]}, "by_charge": {"0": {"nearest_atoms_Å": {"O": [2.38, 2.39, 2.39, 2.48, 2.49, 2.51, 2.56]}, "guest_off_its_site_Å": 0.06, "largest_move_of_a_host_atom_Å": 1.09, "the_cell's_moment_μB": 0, "highest_filled_orbital": {"eV": -0.01, "percent_on_the_guest": 0}, "lowest_empty_orbital": {"eV": 5.7, "percent_on_the_guest": 1}}, "-2": {"nearest_atoms_Å": {"O": [2.37, 2.37, 2.37, 2.5, 2.51, 2.51, 2.51]}, "guest_off_its_site_Å": 0.0, "largest_move_of_a_host_atom_Å": 0.31, "the_cell's_moment_μB": 0, "highest_filled_orbital": {"eV": -0.07, "percent_on_the_guest": 0}, "lowest_empty_orbital": {"eV": 5.88, "percent_on_the_guest": 0}}}}, "DD-RSH-CAM": {"moments_and_shares": "Hirshfeld's and Voronoi's, in our DFT code", "nearest_atoms_of_the_replaced_atom_Å": {"O": [2.06, 2.06, 2.06, 2.06, 2.41, 2.41, 2.41, 2.41]}, "by_charge": {"0": {"nearest_atoms_Å": {"O": [2.38, 2.39, 2.39, 2.49, 2.5, 2.51, 2.57]}, "guest_off_its_site_Å": 0.06, "largest_move_of_a_host_atom_Å": 1.09, "the_cell's_moment_μB": 0, "highest_filled_orbital": {"eV": -0.03, "percent_on_the_guest": 0}, "lowest_empty_orbital": {"eV": 6.69, "percent_on_the_guest": 1}}, "-2": {"nearest_atoms_Å": {"O": [2.37, 2.37, 2.38, 2.38, 2.51, 2.51, 2.51, 2.51]}, "guest_off_its_site_Å": 0.0, "largest_move_of_a_host_atom_Å": 0.32, "the_cell's_moment_μB": 0, "highest_filled_orbital": {"eV": -0.07, "percent_on_the_guest": 0}, "lowest_empty_orbital": {"eV": 6.82, "percent_on_the_guest": 0}}}}}, "structure": {"host": {"relaxed_in": "r²SCAN", "relaxed_by": "our DFT code", "origin_choice": 2, "cell": {"a": 3.601, "c": 5.227}, "sites": [["Zr", "2a", 0.75, 0.25, 0.75], ["O", "4d", 0.25, 0.25, 0.0532]], "starting_structure": "a calculated one from the Materials Project"}, "defect_in_r²SCAN": {"supercell_vectors_Å": [[3.601, 7.202, -5.227], [3.601, 7.202, 5.227], [7.202, -3.601, -5.227]], "the_16_nearest_atoms_from_the_guest_by_charge_Å": {"0": [["O", -0.08, 2.0, 1.22], ["O", -2.05, -0.11, -1.16], ["O", 2.0, 0.05, -1.27], ["O", -0.09, -2.03, 1.23], ["O", 1.93, -0.07, 1.55], ["O", -0.01, -1.91, -1.59], ["O", 0.0, 1.95, -1.58], ["O", -2.01, 0.05, 1.6], ["O", -2.11, -0.02, -2.63], ["Zr", 1.69, 1.71, 2.6], ["Zr", 1.76, -1.62, -2.62], ["Zr", -0.05, -3.56, -0.07], ["Zr", 3.58, -0.09, 0.03], ["Zr", -0.01, 3.61, -0.04], ["Zr", -1.79, -1.78, 2.64], ["Zr", 1.81, -1.89, 2.58]], "-2": [["O", 0.0, 2.02, 1.23], ["O", 0.01, -2.02, 1.22], ["O", 2.01, 0.03, -1.23], ["O", -2.02, -0.01, -1.23], ["O", 0.0, -1.91, -1.61], ["O", -1.91, 0.0, 1.61], ["O", 1.92, 0.0, 1.61], ["O", -0.01, 1.91, -1.61], ["Zr", 3.58, -0.03, 0.04], ["Zr", 0.0, 3.59, -0.05], ["Zr", -0.03, -3.59, -0.04], ["Zr", -3.6, 0.02, 0.04], ["Zr", 1.72, 1.8, 2.64], ["Zr", 1.8, -1.74, -2.65], ["Zr", -1.81, 1.74, -2.64], ["Zr", -1.75, -1.81, 2.64]]}}}, "notes": {"on all the methods": ["Charges from 0 to −2 were calculated, in a supercell of 60 atoms whose images lie 9.6 Å apart. There, at one mean-value k-point, away from Γ, VASP relaxed 38 defect structures with PBEsol, and then, with r²SCAN, the best at each charge that the defect held. A relaxation stops, often at its first step in the second functional, once it is predicted to gain under 4 meV more in the first or 8 meV in the second (16 after its first step), and that gain is counted. One that runs out of steps may have up to 50 meV left. The size correction (after Kumagai and Oba) uses a static permittivity of 18 to 76 by axis. Of the structures in PBEsol, 16 began from random distortions, at charges of 0 and −2, and ten of these came to no usable end. Where PBEsol left other forms near the best there, the lowest few were relaxed in r²SCAN too. Next, one in PBEsol began from the best structure of a nearby charge. Last, at 0, six in PBEsol began with two of the host's O atoms joined, which led to a lower state at a charge of 0. That stage, with its finds carried to nearby charges, lowered the first supercell's own state by 0.99 eV at 0.", "No run was made at a positive charge, since the search stops where PBEsol shows no level of the defect's own for more holes, so such a state isn't ruled out.", "This Sr has no valence electron left to give once the defect's charge is −2, so at 0 the further holes are on the host's atoms.", "Only the nearest neighbours are listed, so longer bonds may be left out.", "Every value leaves out spin–orbit coupling, which in r²SCAN hardly changes the host's gap.", "The host was relaxed with its symmetry kept. On a coarser k-mesh that both codes took, VASP's gap with the supercell's PAW files differs from our DFT code's in HSE06 by +0.002 eV (+0.0%), and in DD-RSH-CAM by +0.007 eV (+0.1%).", "DD-RSH-CAM's share of exact exchange comes from the electronic permittivity in r²SCAN, and wasn't made self-consistent. Fitted to the screening in the random-phase approximation on r²SCAN's bands, its inverse range is 1.49 Å⁻¹.", "The search can still miss a lower structure. In 91 settled defects of a random sample, twelve further random starting structures at each charge that they held lowered the least energy at some Fermi level by over 0.1 eV in 11, in r²SCAN's first supercell. The median of those falls was 0.4 eV (17% of the gap), and the largest 1.9 eV. Counting unstable charges too, 27 of 424 states fell by over 0.1 eV. This record's values include no such further random structures.", "To scale any error here, 0.1 eV is 1.8% of this crystal's gap in HSE06. The tests and other runs of ours that the methods' notes cite mostly used earlier builds of the programs."], "on r²SCAN": ["Aligned by the mean electrostatic potential, HSE06's valence-band top lies 0.72 eV below r²SCAN's, and its conduction-band bottom 0.40 eV above r²SCAN's, whose gap is 4.59 eV with the supercell's settings. Unless it is said below, a deep level stays put while those edges move, so its depth changes by that edge's shift.", "With r²SCAN, VASP also relaxed the states that are stable or nearly so in a larger supercell, of 144 atoms whose images lie 12.7 Å apart, and corrected them likewise. That changed their energies by +0.01 eV at 0, +0.01 eV at −1 with the hole trapped and +0.07 eV at −2. The results include those changes, while the structures and the relaxation that follows a capture are the first cell's. Any other charge takes the change of the nearest one that was repeated without a trapped carrier. Counting from the valence-band top, the first cell alone gave (0/−2) at 1.43 eV.", "The level (0/−2) takes more than one electron at once (negative U), and there the charge −1 lies 0.40 eV higher with its hole self-trapped (and its self-interaction taken out).", "At a charge of 0, it has 8 O at 2.34 to 2.57 Å, where Zr had 8 O at 2.07 to 2.40 Å, and one O atom has moved 1.1 Å towards the defect's site, and two O have formed a bond of 1.47 Å.", "The following capture's numbers are only for information, and aren't settled, since one of its two states is never stable. At a charge of −1 the defect can capture an electron from the conduction-band bottom, which frees 4.65 eV. The atoms then move, by 3.2 amu^½ Å in mass-weighted distance, and give 1.50 eV to phonons, so the emission peaks at 3.15 eV. Of that relaxation, 0.40 eV is the correction for the cell's size, mostly for the ions' polarisation beyond it. The motion and its forces are only those within the cell. By the forces that set off that motion, the phonons' mean energy is 55 meV, and so the Huang–Rhys factor is 27. That makes the band 0.68 eV wide at half its height in the cold, and 0.76 eV at 300 K. The two states' parabolas cross 1.7 eV up, which is the classical barrier to capture without light. Any error in HSE06's gap passes into these energies. This capture is at the level (−1/−2), 1.06 eV above the valence-band top and 4.65 eV below the conduction-band bottom. That isn't among the levels above, since the state at a charge of −1 misses being stable by 0.40 eV where it comes nearest. In that state the hole traps itself. It is shared by two O, which close from 2.58 to 2.22 Å and hold 43% and 36% of its orbital.", "With the Fermi level at the valence-band top, the formation energy is 5.48 eV at a charge of −1. By these runs that charge is never stable.", "O₂ is taken as no richer than at 1000 K and 1 bar, and all else is at 0 K. With the Fermi level less than 2.44 eV below the conduction-band bottom its energy is below zero, so it would form until it had pushed the Fermi level back.", "HSE06 often makes so wide a gap too narrow, by a few tenths of an eV or, in the widest, by over 2 eV, so levels may lie further from one edge or both than is given, and one just inside the true gap may be missed. The edges' error also passes into the formation energies of charged states, and of those with a shallow or localised carrier.", "The chemical potentials rest on energies at 0 K in r²SCAN, by our DFT code, of the elements, the host and any competing phases, each relaxed within its symmetry and searched for lower magnetic states in small cells. Those phases were picked from lists of known and predicted crystals by earlier calculations and learned potentials' estimates, so one may have been missed. Unmeasured cells that seem to be only the host with a little of the guest weren't counted.", "By these energies, which may misrank them, this crystal lies at least 27 meV per atom above another form of its formula. Competing phases that are at least four fifths that formula were raised by as much for that part of their atoms, or that difference would count many times over.", "Between the charges 0 and −2 this Sr's Bader charge changes by only 0.02 e, so the carriers that make that difference probably lie mostly on the host's atoms."], "on HSE06": ["Our DFT code then relaxed the perfect cell and three of the defect's structures in HSE06, on the same lattice. The perfect cell's atoms moved by up to 0.02 Å, which gained 0.02 eV, and the defect's structures were given the same moves beforehand. The valence-band top and the gap of 5.71 eV are HSE06's by our DFT code for the crystal's own cell, whose atoms were relaxed likewise, but on a k-mesh and with its symmetry kept. That hardly changed the gap.", "At each structure's end our DFT code searched for a lower electronic state, with the net spin free. The atoms were held in that search, so it can miss a state that is lower only once they have moved. For the states that count it found none more than 0.03 eV lower.", "With r²SCAN, VASP also relaxed the states that are stable or nearly so in a larger supercell, of 144 atoms whose images lie 12.7 Å apart, and corrected them likewise. That changed their energies by +0.01 eV at 0, +0.01 eV at −1 and +0.07 eV at −2. HSE06 wasn't run in that cell, and its energies at those charges are given the same changes. Any other charge takes the change of the nearest one that was repeated without a trapped carrier. Where its own hole is spread and not trapped, that state takes the change of the one without it.", "As the Fermi level rises through the gap, the defect's charge goes from 0 to −2. (0/−2) lies 1.61 eV above the valence-band top and 4.10 eV below the conduction-band bottom. It takes more than one electron at once (negative U), and there the charge −1 lies 0.69 eV higher. No positive state was found to be stable in the gap.", "Counting from the valence-band top, the study from r²SCAN's energies, in the same gap, has (0/−2) at 1.47 eV.", "The defect's own relaxation in HSE06 gained 0.05 eV at 0, 0.04 eV at −1 and 0.01 eV at −2.", "HSE06 often makes so wide a gap too narrow, by a few tenths of an eV or, in the widest, by over 2 eV, so levels may lie further from one edge or both than is given, and one just inside the true gap may be missed."], "on DD-RSH-CAM": ["Our DFT code then relaxed the perfect cell and three of the defect's structures in DD-RSH-CAM, on the same lattice. The perfect cell's atoms moved by up to 0.03 Å, which gained 0.08 eV, and the defect's structures were given the same moves beforehand. The valence-band top and the gap of 6.64 eV are DD-RSH-CAM's by our DFT code for the crystal's own cell, whose atoms were relaxed likewise, but on a k-mesh and with its symmetry kept. That widened the gap by 0.03 eV. DD-RSH-CAM's share of exact exchange falls from 100% at short range to 20% at long range, which is the inverse of the crystal's electronic permittivity, and is half way between at 0.3 Å. Where a band edge is made of d levels whose shell isn't full, DD-RSH-CAM's gap can be far too wide: by 1 to 3 eV in the monoxides from MnO to NiO (Liu et al., 2020, J. Phys.: Condens. Matter 32, 015502). In our tests it is 0.7 eV too wide in TiO₂, whose shell is empty, and in LiCoO₂, whose cobalt has no moment, it is 6.5 eV where HSE06 gives 4.2.", "At each structure's end our DFT code searched for a lower electronic state, with the net spin free. The atoms were held in that search, so it can miss a state that is lower only once they have moved. For the states that count it found none more than 0.03 eV lower.", "With r²SCAN, VASP also relaxed the states that are stable or nearly so in a larger supercell, of 144 atoms whose images lie 12.7 Å apart, and corrected them likewise. That changed their energies by +0.01 eV at 0, +0.01 eV at −1 and +0.07 eV at −2. DD-RSH-CAM wasn't run in that cell, and its energies at those charges are given the same changes. Any other charge takes the change of the nearest one that was repeated without a trapped carrier. Where its own hole is spread and not trapped, that state takes the change of the one without it.", "As the Fermi level rises through the gap, the defect's charge goes from 0 to −2. (0/−2) lies 2.26 eV above the valence-band top and 4.37 eV below the conduction-band bottom. It takes more than one electron at once (negative U), and there the charge −1 lies 0.56 eV higher. No positive state was found to be stable in the gap.", "Counting from the valence-band top, the study from r²SCAN's energies, in HSE06's gap of 5.7 eV, has (0/−2) at 1.47 eV. That puts (0/−2) 4.24 eV below HSE06's conduction-band bottom.", "At a charge of −2, it has 8 O at 2.37 to 2.51 Å, where Zr had 8 O at 2.06 to 2.42 Å.", "The defect's own relaxation in DD-RSH-CAM gained 0.10 eV at 0, 0.16 eV at −1 and 0.03 eV at −2."]}, "run_times": ["HSE06 single point, with a search for lower states, in our DFT code (60 atoms): 186 s on 8 vCPUs (AMD EPYC).", "HSE06 relaxation, with a search for lower states, in our DFT code, 4 runs (60 atoms): 112 to 787 s each on 8 vCPUs (AMD EPYC, Intel Xeon).", "HSE06 band edges of the host in our DFT code (6 atoms): 7 s on 16 vCPUs (AMD EPYC).", "HSE06 relaxation of the host's own cell in our DFT code (6 atoms): 18 s on 8 vCPUs (AMD EPYC).", "HSE06 band edges of the host in our DFT code (6 atoms): 16 s on 8 vCPUs (AMD EPYC).", "DD-RSH-CAM single point, with a search for lower states, in our DFT code (60 atoms): 276 s on 8 vCPUs (AMD EPYC).", "DD-RSH-CAM relaxation, with a search for lower states, in our DFT code, 5 runs (60 atoms): 160 to 1,612 s each on 8 vCPUs (AMD EPYC, Intel Xeon).", "DD-RSH-CAM band edges of the host in our DFT code (6 atoms): 8 s on 16 vCPUs (AMD EPYC).", "DD-RSH-CAM relaxation of the host's own cell in our DFT code (6 atoms): 31 s on 8 vCPUs (Intel Xeon).", "DD-RSH-CAM band edges of the host in our DFT code (6 atoms): 13 s on 8 vCPUs (AMD EPYC).", "HSE06 single point of a reference in our DFT code, 2 runs (1 to 2 atoms): 17 to 41 s each on 8 vCPUs (AMD EPYC).", "r²SCAN single point, with a search for lower states, in our DFT code, 3 runs (60 atoms): 28 to 42 s each on 8 vCPUs (AMD EPYC, Intel Xeon).", "r²SCAN single point of a reference in our DFT code, 2 runs (1 to 2 atoms): 3 to 8 s each on 8 vCPUs (AMD EPYC)."]}